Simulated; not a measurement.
{"formula": "CrV2(PO4)3", "space_group": "C2/c", "property": "refractive index and optical absorption", "method": {"name": "r²SCAN+U by independent particles, moved to HSE06's gap, without excitons, local fields, phonons or spin–orbit coupling", "program": "dft", "known_error": "We have no test on magnets, and in our tests on 54 other crystals with direct gaps over 1.2 eV, it missed the refractive index measured below the gap by 3% on average."}, "notes": ["HSE06 can hold up moments and open a false gap in a compound that is really a metal, as many with one d electron or a mixed valence are.", "The onsets share the error of HSE06's gap. In our tests on 44 magnetic insulators of 3d metals, HSE06 missed the measured gap, mostly an edge of absorption, by 0.7 eV on average, and was usually too wide.", "Coordinates of k are in the reciprocal axes of the conventional cell.", "The remaining notes are on the crystal's structure and ground state.", "The crystal's structure is within 0.1 Å of space group R-3c.", "In our tests on oxides, the gap in r²SCAN with a U missed measured ones by 0.5 eV on average, and was about as often too wide as too narrow.", "r²SCAN+U can choose the wrong magnetic order, or give one to a crystal that really has none.", "With a U, an order of the d orbitals can distort a crystal far more than it really does."], "caution": "Some of these results are doubtful; see the notes after them.", "values": {"refractive_index_at_long_wavelengths": 1.83, "electronic_permittivity": 3.36, "refractive_index_at_589_nm": 1.9, "refractive_index_at_589_nm_by_polarisation": {"at 58° from a": 1.89, "along b": 1.89, "at 25° from c": 1.93}, "birefringence_at_long_wavelengths": 0.073, "birefringence_at_589_nm": 0.044, "abbe_number": null, "onset_of_direct_absorption_at_1_per_μm_eV": 2.38, "onset_above_band_gap_eV": 0.05, "onset_of_direct_absorption_at_10_per_μm_eV": 3.87, "direct_absorption_at_589_nm_per_μm": 0, "efficiency_of_an_ideal_solar_cell_0.5_μm_thick_by_direct_absorption_percent": 11.5}, "structure": {"cell": {"a": 14.31, "b": 8.533, "c": 8.261, "beta": 122.99}, "sites": [["Cr", "4c", 0.25, 0.25, 0], ["V", "8f", 0.1099, 0.2498, 0.1442], ["P", "4e", 0, 0.5457, 0.25], ["P", "8f", 0.1469, 0.1023, 0.5466], ["O", "8f", 0.034, 0.142, 0.5046], ["O", "8f", 0.0566, 0.448, 0.1757], ["O", "8f", 0.0947, 0.344, 0.9039], ["O", "8f", 0.1653, 0.1605, 0.3934], ["O", "8f", 0.1733, 0.0781, 0.0611], ["O", "8f", 0.2317, 0.1698, 0.7527]], "relaxed_in": "r²SCAN+U (U = 1 eV on Cr and 1 eV on V)", "starting_structure": "a calculated one from the Materials Project"}, "ground_state": {"method": "r²SCAN+U", "program": "dft", "energy_above_hull_meV_per_atom": 60, "magnetic_order": "antiferromagnetic"}, "notes_on_the_results": {"notes": ["Every transition is moved up by 1.39 eV, which makes the least direct gap 2.38 eV, as in HSE06. The band gap in HSE06 is 2.33 eV, and without phonons nothing is absorbed between the two.", "The transition across r²SCAN+U's least direct gap, at the zone-boundary point k = (0.5, 0.5, −0.5), is forbidden or nearly so: its Kane energy 2|p|²/m is under 0.01 eV. No transition at that point up to 3.0 eV higher has a mean Kane energy of 1 eV.", "Some polarisation reaches 1 per μm at 2.38 eV, but from 3.34 to 3.74 eV none does, and only at 3.87 eV do they all. The first polarisation lies at 61° from a and the last at 50° from c, 12° apart. In between, the strongest absorption falls back to 0.00 per μm, at 3.56 eV.", "Up to 9 eV, the mean ε₂, smoothed by 0.1 eV, has 5 peaks, of which the lowest in energy and the most prominent are 0.47 at 2.8 eV, 1.2 at 3.9 eV, 2.1 at 6.5 eV and 2.8 at 7.6 eV.", "The mean index rises by 0.0145 from 656 to 486 nm, for an Abbe number of 62.5, which doesn't count, since the crystal absorbs at or near those wavelengths.", "Sunlight (AM1.5G) offers 8.5 mA/cm² above the band gap of 2.33 eV, of which a film 500 nm thick on a mirror, with no reflection at its front, absorbs 6.2. With only the radiative loss of a perfect absorber with that gap, a film's efficiency would be 11.5%. That is as uncertain as the absorption near the edge.", "The shift exceeds the gap that it corrects, so the strength of the absorption near the edge is uncertain. Where that absorption is strong, the index is uncertain too, even at long wavelengths. In a magnet one shift for all transitions is crude, and those within an ion's own shell, which colour many such crystals, are missing.", "A weaker band lies below the main absorption, and the onset at 1 per μm may be either's.", "The remaining notes are on the crystal's structure and ground state.", "The crystal's relaxation began in space group R-3c with 36 atoms in the primitive cell, and didn't keep that symmetry."]}, "run_times": {"this_property": ["HSE06 single point with band energies (36 atoms, 16 k-points, bands at 4 k-points, spin-polarised): 2.5 min on 16 vCPUs (Intel Xeon).", "r²SCAN+U single point with independent-particle optics (36 atoms, 105 k-points, 254 bands, k·p interpolation between the k-points, spin-polarised): 5.0 min on 16 vCPUs (Intel Xeon).", "r²SCAN+U single point with independent-particle optics (36 atoms, 105 k-points, 1 k-point for the optics, 75 empty bands, spin-polarised): 3.6 min on 16 vCPUs (Intel Xeon).", "Together these used 3.0 vCPU-hours."]}}